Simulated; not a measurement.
{"formula": "Cr2C", "space_group": "Pbcn", "property": "surface energy and work function", "of": {"face": "(0 1 0)", "termination": "C, with 2 Cr at 0.23 Å beneath it as cut"}, "method": {"name": "r²SCAN on a slab", "program": "dft", "known_error": "In our r²SCAN tests on four faces of Fe and Ni, work functions were 0.25 to 1.0 eV too low, and Fe's mean surface energy matched measurement; other magnets' are untested."}, "notes": ["The slab was started in the crystal's magnetic order, and no other was tried at the face.", "The surface stress is rough: in our test on one face of a metal, it went from 0.8 to 1.9 N/m with the mesh and the thickness.", "The moments are sizes, for each element's outermost atoms, however deep those lie. Each is within a sphere whose radius is about 0.4 of its atom's shortest bond, so a change in that bond at the face changes the value by that alone.", "The cut breaks 53.2 Cr–Cr (2.81 to 2.99 Å) and 17.7 Cr–C (1.99 Å) bonds per nm², for the two new faces together.", "The slab is bare and stoichiometric. A learned potential (PET-OMat) chose its cut and starting positions, from which r²SCAN relaxed it. A reconstruction may have been missed, and no other thickness was tried.", "The remaining notes are on the crystal's structure and ground state.", "r²SCAN puts the magnetic metals Cr, Fe and Co too low in energy beside many of their compounds, so one that has been made can seem unstable, most of all where that element is among its competing phases.", "r²SCAN can give a metal moments that are too large, or that the real one lacks, and can choose the wrong order."], "caution": "The crystal's structure or ground state is in some doubt; see the notes after the results.", "structure": {"cell": {"a": 4.524, "b": 5.611, "c": 4.99}, "sites": [["Cr", "8d", 0.2381, 0.103, 0.0741], ["C", "4c", 0, 0.3558, 0.25]], "relaxed_in": "r²SCAN", "starting_structure": "a calculated one from the Alexandria database", "slab": {"atoms": 24, "thickness_A": 11.2, "surface_cell": {"a": 4.52, "b": 4.99, "gamma": 90.0}}}, "values": {"surface_energy_J_per_m2": 2.69, "work_function_eV": 4.22, "tensile_surface_stress_averaged_over_directions_N_per_m": 0.2, "outer_atoms_move_out_from_slab_middle_A": {"C": -0.09}, "moment_within_spheres_of_topmost_atoms_μB": {"Cr": 2.15}, "their_moment_within_spheres_in_the_crystal_μB": {"Cr": 1.88}}, "ground_state": {"method": "r²SCAN", "program": "dft", "energy_above_hull_meV_per_atom": 5, "magnetic_order": "antiferromagnetic"}, "notes_on_the_results": {"notes": ["The remaining notes are on the crystal's structure and ground state.", "Learned potentials relaxed some other structures of this formula and put them higher, and DFT didn't calculate them, so one may still be lower."]}, "run_times": {"this_property": ["The learned potential PET-OMat, first guess at the structure, which DFT may not use (12 atoms): 7 s on 4 vCPUs (AMD EPYC).", "The learned potential PET-OMat, screening and relaxations of candidate slabs, 3 runs (at most 96 atoms): from 42 s (1 face) to 3.4 min (13 faces) on 16 vCPUs (AMD EPYC), summing to 4.9 min.", "r²SCAN relaxation in a fixed cell, 3 runs (spin-polarised, cell with vacuum): from 55 s (24 atoms, 64 k-points, 7 steps) to 8.5 min (96 atoms, 16 k-points, 10 steps) on 16 vCPUs, summing to 13 min.", "r²SCAN single point, 6 runs (spin-polarised): from 36 s (12 atoms, 1,584 k-points) to 5.1 min (96 atoms, 36 k-points, cell with vacuum) on 16 vCPUs (AMD EPYC), summing to 13 min.", "Together these used 8.1 vCPU-hours.", "These runs were for 3 cuts of its faces together."]}}